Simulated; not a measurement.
{"formula": "KC3O4N5", "space_group": "P2_1/c", "property": "refractive index and optical absorption", "method": {"name": "r²SCAN by independent particles, moved to HSE06's gap, without excitons, local fields, phonons or spin–orbit coupling", "program": "dft", "known_error": "In our tests on 54 crystals with direct gaps over 1.2 eV, it missed the refractive index measured below the gap by 3% on average, while Abbe numbers were about a quarter too high, and absorption near the edge was often only half the measured."}, "notes": ["Local fields, which are strong in a molecule or a molecular ion, would lower the index most along its bonds, and can halve the birefringence, though they hardly changed a carbonate's.", "The onsets share the error of HSE06's gap. In our tests on 150 semiconductors to which it gave 1 to 4 eV, HSE06 missed the measured gap by 0.3 eV on average, and was up to about 1 eV too narrow in ionic ones.", "Coordinates of k are in the reciprocal axes of the conventional cell.", "The remaining notes are on the crystal's structure and ground state.", "The gap in r²SCAN is typically 20 to 30% too narrow, by our tests."], "values": {"refractive_index_at_long_wavelengths": 1.96, "electronic_permittivity": 3.82, "refractive_index_at_589_nm": 2.18, "refractive_index_at_589_nm_by_polarisation": {"at 29° from c": 1.93, "along b": 2.17, "at 37° from a": 2.42}, "birefringence_at_long_wavelengths": 0.286, "birefringence_at_589_nm": 0.482, "abbe_number": null, "onset_of_direct_absorption_at_1_per_μm_eV": 2.61, "onset_above_band_gap_eV": 0.09, "onset_of_direct_absorption_at_10_per_μm_eV": 2.87, "direct_absorption_at_589_nm_per_μm": 0, "efficiency_of_an_ideal_solar_cell_0.5_μm_thick_by_direct_absorption_percent": 7.8}, "structure": {"cell": {"a": 8.904, "b": 4.856, "c": 15.8, "beta": 98.31}, "sites": [["K", "4e", 0.1992, 0.1915, 0.114], ["C", "4e", 0.1766, 0.5334, 0.8792], ["C", "4e", 0.3324, 0.584, 0.8817], ["C", "4e", 0.3615, 0.7063, 0.4434], ["O", "4e", 0.0484, 0.6967, 0.1453], ["O", "4e", 0.1363, 0.163, 0.79], ["O", "4e", 0.3992, 0.0735, 0.2562], ["O", "4e", 0.4299, 0.5618, 0.1314], ["N", "4e", 0.0825, 0.1785, 0.3383], ["N", "4e", 0.1194, 0.7012, 0.9342], ["N", "4e", 0.229, 0.6368, 0.4714], ["N", "4e", 0.4396, 0.0268, 0.3322], ["N", "4e", 0.5008, 0.081, 0.0318]], "relaxed_in": "r²SCAN", "starting_structure": "a measured one from the Crystallography Open Database"}, "ground_state": {"method": "r²SCAN", "program": "dft", "energy_above_hull_meV_per_atom": 751, "magnetic_order": "none"}, "notes_on_the_results": {"notes": ["Every transition is moved up by 0.97 eV, which makes the least direct gap 2.60 eV, as in HSE06. The band gap in HSE06 is 2.53 eV, and without phonons nothing is absorbed between the two.", "The transition across r²SCAN's least direct gap, at a point near k = (0.39, 0.28, −0.05), is weak: its Kane energy 2|p|²/m is 0.02 eV, as a mean over polarisations. That is summed over the 2 transitions within about 0.03 eV of the lowest. The first transition at that point whose mean Kane energy is 1 eV or more lies 0.43 eV higher.", "Some polarisation reaches 1 per μm at 2.60 eV, and at 3.01 eV all of them do, a spread of 0.41 eV. The first polarisation lies along b and the last at 39° from a, 90° apart. In between, the strongest absorption falls back to 0.11 per μm, at 2.81 eV.", "Up to 10 eV, the mean ε₂, smoothed by 0.1 eV, has 8 peaks, of which the lowest in energy and the most prominent are 9.9 at 3.0 eV, 2.7 at 3.8 eV, 3.2 at 5.2 eV and 2.1 at 6.5 eV.", "The mean index rises by 0.3747 from 656 to 486 nm, for an Abbe number of 3.2, which doesn't count, since the crystal absorbs at or near those wavelengths.", "Sunlight (AM1.5G) offers 5.9 mA/cm² above the band gap of 2.53 eV, of which a film 500 nm thick on a mirror, with no reflection at its front, absorbs 3.8 by direct transitions. With only the radiative loss of a perfect absorber with that gap, a film's efficiency would be 7.8%."]}, "run_times": {"this_property": ["HSE06 single point with band energies (52 atoms, 18 k-points, bands at 8 k-points): 48 s on 32 vCPUs (AMD EPYC).", "r²SCAN single point with independent-particle optics (52 atoms, 30 k-points, 288 bands, k·p interpolation between the k-points): 44 s on 16 vCPUs (AMD EPYC).", "r²SCAN single point with independent-particle optics (52 atoms, 30 k-points, 1 k-point for the optics, 72 empty bands): 25 s on 16 vCPUs (AMD EPYC).", "Together these used 44 vCPU-minutes."]}}